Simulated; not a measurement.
{"formula": "Rb3K4NaCl8", "space_group": "R-3m", "property": "relaxed structure and formation energy", "method": {"name": "r²SCAN+rVV10", "program": "dft"}, "notes": ["A learned potential took the relaxation's first steps, and DFT finished it. No distortion of lower symmetry was looked for, except any that an order of spins or orbitals brings, so the crystal may be unstable against one.", "The hull is built from a list of measured and predicted phases of these elements, in the same method. Most of those were relaxed by a learned potential and then loosely by DFT, which in a few left the potential's cell as it was.", "A label such as K1 counts that element's sites, in the structure's order.", "The formation energy is relative to bcc Rb, bcc K, bcc Na and Cl₂ molecules.", "Our list of phases has no other structure of this formula, so none was compared.", "The gap of a halide in r²SCAN+rVV10 is typically 25 to 35% too narrow, by our tests."], "caution": "Some of these results are doubtful; see the notes after them.", "values": {"formation_energy_eV_per_atom": -2.241, "energy_above_hull_meV_per_atom": 27, "cohesive_energy_eV_per_atom": 3.35, "band_gap_eV": 5.55, "density_g_per_cm3": 2.4, "volume_Å3_per_atom": 31.16, "magnetic_order": "none", "dimensions_of_bonding": 3, "is_polar": false, "nearest_neighbours_Å": {"Na–Cl": 3.03, "K–Cl": 3.09, "Rb–Cl": 3.21}, "neighbours": {"Rb": "6 Cl at 3.21 Å [RbCl₆ octahedron, angles 86 to 94°]", "K1": "6 Cl at 3.26 Å [KCl₆ octahedron]", "K2": "6 Cl at 3.09 Å [KCl₆ octahedron, angles 86 to 94°]", "Na": "6 Cl at 3.03 Å [NaCl₆ octahedron]", "Cl1": "3 K at 3.09 Å and 3 Rb at 3.21 Å", "Cl2": "1 Na at 3.03 Å, 3 K (2 at 3.09 and 1 at 3.26 Å) and 2 Rb at 3.21 Å"}, "lowest_mixture_of_other_formulas": [{"formula": "KCl", "space_group": "Fm-3m", "share_of_atoms": 0.5, "formation_energy_eV_per_atom": -2.288, "structure_is_from": "the Materials Project"}, {"formula": "RbCl", "space_group": "Pm-3m", "share_of_atoms": 0.375, "formation_energy_eV_per_atom": -2.282, "structure_is_from": "the Materials Project"}, {"formula": "NaCl", "space_group": "Fm-3m", "share_of_atoms": 0.125, "formation_energy_eV_per_atom": -2.147, "structure_is_from": "the Materials Project"}], "energy_above_that_mixture_meV_per_atom": 27}, "structure": {"cell": {"a": 8.903, "c": 21.786}, "sites": [["Rb", "9d", 0.5, 0, 0.5], ["K", "3a", 0, 0, 0], ["K", "9e", 0.5, 0, 0], ["Na", "3b", 0, 0, 0.5], ["Cl", "6c", 0, 0, 0.2548], ["Cl", "18h", 0.1576, 0.8424, 0.5832]], "relaxed_in": "r²SCAN+rVV10", "before_relaxation": {"source": "a calculated one from the Alexandria database", "space_group": "R-3m", "cell": {"a": 9.094, "c": 22.256}, "sites": [["Rb", "9d", 0.5, 0, 0.5], ["K", "3a", 0, 0, 0], ["K", "9e", 0.5, 0, 0], ["Na", "3b", 0, 0, 0.5], ["Cl", "6c", 0, 0, 0.2545], ["Cl", "18h", 0.1583, 0.8417, 0.5831]]}}, "notes_on_the_results": {"notes": ["The RbCl in the mixture lies 5 meV per atom below its usual form, which is in space group Fm-3m (COD 9009736).", "No moments survive from a start with parallel spins.", "Whether the band gap is direct is left open, since the calculated cell is nearly 4 copies of a smaller one, whose bands it folds together."], "on_the_method": {"known_error": "On compounds with a large volume per atom in our tests, it missed measured formation enthalpies by 0.06 eV per atom and volumes by 1.7% on average. Its competing phases and elements may have used any of our builds. Put on one zero, their energies agreed within 0.13 meV per atom in nine of ten, but about one magnetic run in fifty ended in another state."}}, "run_times": {"relaxation_and_ground_state": ["The learned potential PET-MAD, first guess at the structure, which DFT may not use (16 atoms): 9 s on 4 vCPUs (AMD EPYC).", "r²SCAN+rVV10 single point (16 atoms, 3×3×3 k-mesh, spin-polarised): 17 s on 4 vCPUs (Intel Xeon).", "r²SCAN+rVV10 single point (16 atoms, 108 k-points): 8 s on 16 vCPUs (Intel Xeon).", "r²SCAN+rVV10 relaxation (16 atoms, 3×3×3 k-mesh, 5 steps): 14 s on 16 vCPUs (Intel Xeon).", "r²SCAN+rVV10 single point with band energies (16 atoms, 3×3×3 k-mesh, bands at 35 k-points): 14 s on 16 vCPUs (Intel Xeon).", "r²SCAN+rVV10 single point with band energies (16 atoms, 3×3×3 k-mesh, bands at 3 k-points): 16 s on 4 vCPUs (Intel Xeon).", "Together these used 12 vCPU-minutes."]}}